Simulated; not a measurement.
{"conductor": "RhAl (CsCl type)", "boundary": "Σ11 (441)/(-2-25)[1-10] asymmetric tilt boundary", "disorientation_deg": 50.5, "series": ["The resistance of grain boundaries in RhAl (CsCl type): the misorientation of the (113) twin, on other planes through [1-10]", "The resistance of the Σ11 (441)/(-2-25)[1-10] asymmetric tilt boundary in cubic conductors"], "method": "Landauer transmission at zero bias between two semi-infinite perfect crystals, from plane-wave PAW DFT in our DFT code, in r²SCAN, PBEsol and LAK (the meta-GGA of Lebeda, Aschebrock and Kümmel), all on one structure. The junction's potential comes from a slab of 213 atoms, with about 15 Å or more of each crystal, k-points that span 57 Å or more, Fermi–Dirac occupations at 300 K and no search for lower electronic states. Each crystal's potential comes from a bulk run of its own. The plane waves fade out smoothly around 450 eV in r²SCAN, 360 eV in PBEsol and 570 eV in LAK. The conductance per area, G, is averaged over the electrons' energies at 300 K, with the atoms at rest, and is summed over 626 inequivalent k-points in r²SCAN, which the program refined. With G₁ and G₂ the perfect crystals' ballistic conductances, the specific resistance is 1/G − (1/G₁ + 1/G₂)/2, a formula that takes the arriving electrons' directions to be randomised. 1 fΩ m² is 10⁻¹⁵ Ω m². In r²SCAN, PBEsol and LAK we left out the program's second self-consistent run, at 300 K and on refined k-points.", "structure_found_by": "The clean boundary is flat, ordered and at 0 K. 1,171 trials on interatomic potentials, ranked by the learned potential PET-MAD, proposed its forms, at the crystal's own composition. r²SCAN relaxed the best in a periodic bicrystal, whose boundaries are about 14 Å apart, and this is the lowest that ended soundly, or the simplest that ties with it. It was then set between two perfect crystals at r²SCAN's lattice, which were held at the offset of that bicrystal's grains, and r²SCAN relaxed the 26 Å between them again, in a slab with about 7 Å or more of each.", "tests": "On 15 ordered grain boundaries in 11 conductors, 25 Å of each crystal in the slab changed the resistance by at most 0.5%. Relaxing a region about 10 Å thicker around each of those boundaries changed its resistance by at most 2%. As a second code, SIESTA with TBtrans repeated 200 of our smaller ordered boundaries in PBEsol, on the same structures and by the same formula. Of those, 95 had a guest, and 183 were drawn at random. It gave no result on 2 more. Our DFT code's whole resistance differed from SIESTA's by a median 1.3%, and by at most 20%.", "lab_check": "We found no usable measurement of the resistance of a boundary or fault in such a compound. On elemental metals' clean boundaries this method missed its lab check, as in earlier studies, since real polycrystals resisted up to several times as much.", "doubts": ["Some of these results are doubtful; see the notes after them."], "results": {"r²SCAN": {"specific_resistance_fOhm_m2": 5.0, "conductance_per_fOhm_m2": 0.136, "perfect_crystal's_ballistic_conductance_per_fOhm_m2": {"lower grain": 0.419, "upper grain": 0.432}, "percent_of_channels_reflected": {"lower grain": 67.5, "upper grain": 68.5}, "percent_that_must_reflect_for_want_of_a_channel_at_the_same_wavevector_of_this_cell": {"lower grain": 12.0, "upper grain": 15.0}, "program's_estimate_of_the_k_sum's_error_in_the_conductance_percent": 0.7}, "PBEsol": {"specific_resistance_fOhm_m2": 4.76, "conductance_per_fOhm_m2": 0.1417, "perfect_crystal's_ballistic_conductance_per_fOhm_m2": {"lower grain": 0.429, "upper grain": 0.442}, "percent_of_channels_reflected": {"lower grain": 66.9, "upper grain": 67.9}, "percent_that_must_reflect_for_want_of_a_channel_at_the_same_wavevector_of_this_cell": {"lower grain": 12.0, "upper grain": 15.0}, "program's_estimate_of_the_k_sum's_error_in_the_conductance_percent": 0.7}, "LAK": {"specific_resistance_fOhm_m2": 5.41, "conductance_per_fOhm_m2": 0.1275, "perfect_crystal's_ballistic_conductance_per_fOhm_m2": {"lower grain": 0.404, "upper grain": 0.418}, "percent_of_channels_reflected": {"lower grain": 68.5, "upper grain": 69.5}, "percent_that_must_reflect_for_want_of_a_channel_at_the_same_wavevector_of_this_cell": {"lower grain": 11.0, "upper grain": 14.0}, "program's_estimate_of_the_k_sum's_error_in_the_conductance_percent": 0.7}}, "range_across_methods_as_percent_of_their_mean": 13.0, "resistivity_that_one_such_boundary_across_a_line_every_10_nm_would_add_uOhm_cm": {"r²SCAN": 50.0, "PBEsol": 47.6, "LAK": 54.1}, "copper_calculated_likewise": {"boundary": "Σ5 (210)[001] symmetric tilt boundary", "specific_resistance_fOhm_m2": {"r²SCAN": 0.142, "PBEsol": 0.14, "LAK": 0.146}, "this_boundary's_over_that": {"r²SCAN": 35, "PBEsol": 34, "LAK": 37}}, "the_boundary": {"about": "In r²SCAN, for the clean boundary in the periodic bicrystal. A bond joins unlike atoms within 3.22 Å. An atom is disturbed if its neighbours lie, as a root mean square, over a tenth of the shortest bond from their places in either grain.", "lattice_constants_A": [2.979, 2.979, 2.979], "energy_J_m2": 1.636, "excess_volume_A3_per_A2": 0.55, "repeat's_area_A2": 51.0, "the_boundary's_plane_is": "no mirror or glide plane", "disturbed_atoms_per_nm2": 35.3, "net_bonds_missing_per_nm2": 15.7, "shortest_distances_A": {"bicrystal": {"Al–Al": 2.8, "Al–Rh": 2.31, "Rh–Rh": 2.55}, "bulk": {"Al–Al": 2.98, "Al–Rh": 2.58, "Rh–Rh": 2.98}}}, "its_electrons": {"method": "r²SCAN", "percent_reflected_at_0.15_eV_below_the_Fermi_level_at_it_and_0.15_eV_above": [66, 68, 70], "least_and_most_Bader_charge_e": {"between_the_crystals": {"Rh": [-2.43, -1.71], "Al": [1.68, 2.16]}, "in_the_lower_crystal": {"Al": 2.15, "Rh": -2.15}}}, "structure": {"repeat_in_the_plane_A": [[4.2123, 0.0, 0.0], [2.1061, 12.0989, 0.0]], "lower_crystal": {"fills_the_heights_below_A": 0.421, "vectors_A": [[4.2123, 0.0, 0.0], [-2.1061, 12.0989, 0.0], [0.0, -2.9331, 0.5185]], "atoms_A": [["Rh", 5.265, 7.149, 4.18], ["Al", 5.265, 6.049, 6.513]]}, "atoms_between_A": [["Rh", 1.053, 3.486, 0.554], ["Al", 3.159, 2.019, 0.803], ["Rh", 1.053, 0.552, 1.072], ["Al", 5.265, 11.186, 1.32], ["Rh", 3.159, 9.717, 1.588], ["Al", 5.265, 8.251, 1.841], ["Rh", 3.159, 6.783, 2.104], ["Al", 1.053, 5.317, 2.366], ["Rh", 3.159, 3.853, 2.627], ["Al", 1.053, 2.388, 2.883], ["Rh", 3.159, 0.921, 3.138], ["Al", 3.159, 11.554, 3.398], ["Rh", 5.265, 10.085, 3.649], ["Al", 3.159, 8.617, 3.921], ["Rh", 5.265, 7.149, 4.17], ["Al", 3.159, 5.684, 4.448], ["Rh", 1.053, 4.219, 4.698], ["Al", 3.159, 2.758, 4.961], ["Rh", 1.053, 1.292, 5.205], ["Al", 5.265, 11.926, 5.465], ["Rh", 3.159, 10.458, 5.714], ["Al", 5.265, 8.988, 5.981], ["Rh", 3.159, 7.518, 6.24], ["Al", 1.053, 6.047, 6.521], ["Rh", 3.159, 4.582, 6.77], ["Al", 1.053, 3.117, 7.058], ["Rh", 3.159, 1.658, 7.267], ["Al", 1.053, 0.2, 7.56], ["Rh", 5.265, 10.834, 7.763], ["Al", 3.159, 9.376, 8.07], ["Rh", 5.265, 7.894, 8.275], ["Al", 3.159, 6.408, 8.615], ["Rh", 1.053, 4.952, 8.831], ["Al", 3.159, 3.483, 9.158], ["Rh", 1.053, 2.029, 9.345], ["Al", 3.159, 0.581, 9.62], ["Rh", 3.159, 11.216, 9.842], ["Al", 5.265, 9.777, 10.081], ["Rh", 3.159, 8.271, 10.321], ["Al", 5.265, 6.812, 10.596], ["Rh", 3.159, 5.284, 10.92], ["Al", 1.053, 3.771, 11.271], ["Rh", 3.159, 2.332, 11.429], ["Rh", 5.265, 11.586, 11.872], ["Al", 1.053, 1.014, 12.245], ["Rh", 5.265, 8.682, 12.264], ["Al", 3.159, 10.128, 12.282], ["Rh", 1.053, 5.734, 12.797], ["Al", 3.159, 7.234, 12.926], ["Al", 3.159, 4.048, 13.47], ["Rh", 3.159, 1.367, 14.021], ["Al", 5.265, 10.748, 14.219], ["Rh", 5.265, 8.147, 14.761], ["Rh", 1.053, 3.23, 15.035], ["Al", 1.053, 5.692, 15.103], ["Al", 1.053, 0.559, 15.169], ["Rh", 3.159, 10.073, 15.581], ["Al", 3.159, 7.498, 15.906], ["Rh", 3.159, 4.927, 16.239], ["Al", 3.159, 2.386, 16.277], ["Rh", 5.265, 11.904, 16.577], ["Al", 5.265, 9.339, 16.904], ["Rh", 5.265, 6.75, 17.312], ["Al", 1.053, 4.143, 17.432], ["Rh", 1.053, 1.611, 17.628], ["Al", 3.159, 11.144, 17.854], ["Rh", 3.159, 8.579, 18.258], ["Al", 3.159, 5.99, 18.512], ["Rh", 3.159, 3.397, 18.753], ["Al", 3.159, 0.864, 18.916], ["Rh", 5.265, 10.419, 19.225], ["Al", 5.265, 7.851, 19.547], ["Rh", 1.053, 5.245, 19.807], ["Al", 1.053, 2.676, 20.001], ["Rh", 1.053, 0.131, 20.25], ["Al", 3.159, 9.677, 20.532], ["Rh", 3.159, 7.091, 20.837], ["Al", 3.159, 4.507, 21.066], ["Rh", 3.159, 1.938, 21.322], ["Al", 5.265, 11.495, 21.557], ["Rh", 5.265, 8.933, 21.847], ["Al", 5.265, 6.351, 22.111], ["Rh", 1.053, 3.773, 22.367], ["Al", 1.053, 1.213, 22.603], ["Rh", 3.159, 10.758, 22.868], ["Al", 3.159, 8.19, 23.142], ["Rh", 3.159, 5.615, 23.4], ["Al", 3.159, 3.042, 23.652], ["Rh", 3.159, 0.479, 23.914], ["Al", 5.265, 10.021, 24.173], ["Rh", 5.265, 7.449, 24.438], ["Al", 1.053, 4.878, 24.693], ["Rh", 1.053, 2.308, 24.952], ["Al", 3.159, 11.846, 25.211], ["Rh", 3.159, 9.284, 25.465], ["Al", 3.159, 6.712, 25.735], ["Rh", 3.159, 4.147, 25.978]], "upper_crystal": {"fills_the_heights_above_A": 26.12, "vectors_A": [[-4.2123, 0.0, 0.0], [2.1061, -12.0989, 0.0], [0.0, -5.1329, 0.5185]], "atoms_A": [["Rh", 7.372, 17.337, 19.768], ["Al", 7.372, 14.77, 20.027]]}}, "notes_on_the_results": {"doubts": ["In the transmission's longer slab r²SCAN leaves a force of 0.16 eV/Å on a relaxed atom."]}, "run_times": ["r²SCAN relaxation between two leads, in our DFT code (151 atoms): 127 s on 32 vCPUs (Intel Xeon).", "r²SCAN transmission in our DFT code (213 atoms): 237 s on one H100.", "PBEsol transmission in our DFT code (213 atoms): 224 s on one H100.", "LAK transmission in our DFT code (213 atoms): 270 s on one H100."]}